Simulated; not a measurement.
{"formula": "Pt2RhGe", "space_group": "P4/mmm", "property": "Bader charges", "method": {"name": "r²SCAN, with Bader's analysis of the density", "program": "our DFT code", "known_error": "In our tests on over 100 crystals, our DFT code's and VASP's mean charges of an element differed by 0.01 e in the median, and by about 0.3 e at most, in perchlorates, where our DFT code's match a calculation with all the electrons."}, "notes": ["A Bader charge is not an oxidation state: in a salt it's usually smaller, and in an alloy it also counts how the atoms share the space.", "Our own script averages the atoms' charges, and gives any maximum of the density on a bond between two like atoms of a non-metal or metalloid to those atoms.", "Electrons between the atoms, as in an electride, count as an atom's unless the density has a maximum there.", "The values leave out spin–orbit coupling."], "values": {"mean_charges_e": {"Pt": -0.36, "Rh": -0.01, "Ge": 0.73}, "mean_basin_volumes_Å3": {"Pt": 16.3, "Rh": 14.2, "Ge": 11.9}}, "structure": {"cell": {"a": 3.852, "c": 3.954}, "sites": [["Pt", "2e", 0, 0.5, 0.5], ["Rh", "1a", 0, 0, 0], ["Ge", "1c", 0.5, 0.5, 0]], "relaxed_in": "r²SCAN", "starting_structure": "a calculated one from the Alexandria database"}, "ground_state": {"method": "r²SCAN", "program": "our DFT code", "energy_above_hull_meV_per_atom": 102, "magnetic_order": "none"}, "notes_on_the_results": {"notes": ["The remaining notes are on the crystal's structure and ground state.", "Another structure of this formula, one from OQMD in space group Fmmm, lies 66 meV per atom below the crystal."]}, "run_times": {"this_property": ["Our DFT code, r²SCAN single point with Bader charges (4 atoms, 3,456 k-points): 30 s on 4 vCPUs (Intel Xeon)."]}}